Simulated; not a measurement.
{"property": "binding of a point defect to a dislocation", "host": "C", "host_structure": "diamond-cubic", "dislocation": "perfect 60° dislocation", "burgers_vector": "1/2⟨110⟩, 2.52 Å long", "line": "⟨110⟩", "glide_plane": "{111}", "form": "glide set, with a 5/7 ring and its core atoms paired along the line (rings as seen along the line)", "defect": "W in place of C", "series": ["Substitutes for C, and its vacancy, at the perfect 60° dislocation (glide set) in diamond, by defect", "W in place of C at the dislocations of diamond, by dislocation", "Substitutional W at the perfect 60° dislocation (glide set) in diamond-cubic elements, by host"], "definition": "The defect's energy in the perfect crystal less that at its best place found at the core, each over the same cell without it, so that a positive value means attraction. The defect is defined by the atoms added and removed, and may take any shape. The main value has the Fermi level at the middle of each method's own gap, and on each side the charge that HSE06 makes stable there, among those found. The cores' own bands keep their filling.", "cell": "A periodic cell of 576 atoms, 10.1 Å long along the line, has two straight dislocations of opposite sign. Each lies 12 Å from the nearest other, and the cell was strained to cancel its mean stress, except along the line. They were begun undissociated, and the cell is too small for widely split partials. One dislocation takes the defect.", "method": "Plane-wave PAW DFT in our DFT code, at 0 K, with no vibrations or spin–orbit coupling. Every run has a cutoff of 330 eV (the middle of its fade, and below the program's default for many elements) and Gaussian smearing of 0.01 eV. r²SCAN relaxed the structures, at its own lattice. The values in HSE06 and a dielectric-dependent r²SCAN hybrid (17.3% exact exchange, which is 1/ε∞ in r²SCAN) are single points on those. Each supercell's energy follows our DFT code's search for lower electronic states, magnetic ones included. The reference is a perfect supercell of 576 atoms with the same length along the line. Forces are under 0.02 eV/Å, at the k-point (¼, ¼, ¼). Charged cells have Kumagai and Oba's correction, with r²SCAN's static permittivity (a mean of 5.8), and the two cells are aligned by the potential at the atoms farthest from the cores. A charge counts only where our own test finds its carriers bound to the defect, and not spread through the cell or along a core. A carrier that only a hybrid's own relaxation would trap is missed.", "search": "At the core the learned potential PET-MAD made 79 relaxations, from unlike sites and from random leaps. At each charge of the main search another learned potential relaxed 59 starts. DFT relaxed 19 structures: the lowest of those and some sites picked for their strain or bonding, and at other charges its own lowest. The perfect crystal was searched likewise, with 11 in DFT, some from forms that were found in another supercell.", "known_errors": "This kind of calculation missed its small check against measurements. In Si, r²SCAN binds neutral O 44% and neutral B 90% more strongly than measured, and neutral Au 53% more weakly, though measurements average over sites. A weaker check of sites, mostly against images of nitride alloys, passed with 9 of 10: in eight cases in GaN, AlN and diamond (four from one experiment) r²SCAN puts the solute on the observed side of the core, as its size alone would, and in GaN it picks the dislocation that gathers more Al, but not the one that gathers more Mg. Binding energies in other hosts, and the charge levels, are unchecked. In 15 repeats, a cell with 1.8 times the atoms changed r²SCAN's binding by 0.025 eV (3%) on average, and by up to 0.08 eV (20%) for a charged dopant in GaAs. In 5, a longer line changed it by 0.016 eV (1%) on average. In 29 random cases, two searches from different seeds, one twice as wide and neither with exchanges of atoms, gave main values within 0.05 eV in 25. For a vacancy and an interstitial in SiC they differed by 0.6 and 0.7 eV (19 and 66%). In 6 cases the energy at some charge differed by over 0.1 eV, so the other charges and the levels are less sure. On 67 bindings in 14 semiconductors, r²SCAN in VASP differed by 0.024 eV (2%) on average, and at most by 0.18 eV (43%), for Cu in InP. That leaves out five in which VASP ended in another spin state, and those in which it gave no value. In 58 tests of r²SCAN, PBEsol and RPBE on small cells, these settings gave forces within 0.5% of those at 600 eV with the default cores.", "charge": {"at_the_core": -1, "in_the_perfect_crystal": 0}, "binding_energy_eV": {"r²SCAN": 8.42, "HSE06": 8.27, "dielectric-dependent r²SCAN hybrid": 8.42}, "agreement": "All find attraction. They span 0.15 eV, or 2% of their mean size.", "by_charge": {"+2": {"r²SCAN at the core": "7 C at 1.93–2.33 Å, 0.0 μB, but not stable while the clean core is neutral, so the core itself may hold these carriers", "r²SCAN in the perfect crystal": "7 C at 1.82–2.18 Å, 0.0 μB"}, "+1": {"r²SCAN at the core": "5 C at 1.93–2.37 Å, 1.0 μB", "r²SCAN in the perfect crystal": "4 C at 1.86 Å, 1.0 μB", "binding_eV": {"r²SCAN": 7.59, "HSE06": 7.53}}, "0": {"r²SCAN at the core": "8 C at 1.94–2.37 Å, 0.0 μB", "r²SCAN in the perfect crystal": "4 C at 1.86 Å, 2.0 μB", "binding_eV": {"r²SCAN": 7.94, "HSE06": 7.98}}, "−1": {"r²SCAN at the core": "9 C at 1.96–2.34 Å, 1.0 μB", "r²SCAN in the perfect crystal": "4 C at 1.86 Å, 1.0 μB", "binding_eV": {"r²SCAN": 9.96, "HSE06": 9.9}}, "−2": {"r²SCAN at the core": "9 C at 1.96–2.34 Å, 0.0 μB", "r²SCAN in the perfect crystal": "6 C at 1.76–2.12 Å, 0.0 μB", "binding_eV": {"r²SCAN": 10.96, "HSE06": 10.84}}, "−3": {"r²SCAN at the core": "9 C at 1.95–2.37 Å, 1.0 μB, but not stable while the clean core is neutral, so the core itself may hold these carriers", "r²SCAN in the perfect crystal": "7 C at 1.75–2.15 Å, 1.0 μB, and metastable, as freeing carriers to a band gains 0.34 eV"}}, "charge_levels": {"about": "Transitions between the charges that count, in eV above the perfect crystal's valence edge, so with no shallow, hydrogen-like ones. HSE06 has only the charges that r²SCAN makes stable, or nearly so, in or near its gap, at the core or in the crystal. The core's are given only within the window in which the clean core stays neutral, as judged by the clean array's bands and by opening a bond to trap two carriers. Here it's narrowed by a deeper trap, which separate runs found by relaxing a guest's charged form without the guest.", "r²SCAN": {"crystal's_gap": 4.38, "in_the_perfect_crystal": {"+1/0": 0.77, "0/−1": 3.72, "−1/−2": 4.3}, "window": [0.06, 3.38], "at_the_core": {"+1/0": 0.42, "0/−1": 1.71, "−1/−2": 3.3}, "binding_eV_with_the_Fermi_level_at_the_window's_ends": [7.59, 9.7]}, "HSE06": {"crystal's_gap": 5.29, "in_the_perfect_crystal": {"+2/+1": 0.41, "+1/0": 1.29, "0/−1": 4.28, "−1/−2": 4.8, "−2/−3": 5.28}, "window": [0.05, 4.2], "at_the_core": {"+1/0": 0.84, "0/−1": 2.36, "−1/−2": 3.86}, "binding_eV_with_the_Fermi_level_at_the_window's_ends": [7.18, 10.16]}}, "by_place": {"about": "r²SCAN's binding at each unlike place that it relaxed, with the charge 0 there and in the perfect crystal.", "columns": ["x from the core's middle (Å)", "y", "the clean site's volume (% over the crystal's)", "nearest atoms", "binding (eV)"], "rows": [[-0.1, -1.7, 23.7, "8 C at 1.94–2.37 Å, with 0 μB, for 2 in the crystal", 7.94], [-0.1, -1.7, 22.0, "8 C at 1.94–2.37 Å, with 0 μB, for 2 in the crystal", 7.86], [-0.3, -1.6, 23.7, "4 C at 1.91–1.98 Å", 7.19], [-0.4, -1.6, 22.0, "4 C at 1.82–2.11 Å, with 0 μB, for 2 in the crystal", 7.17], [-1.3, 2.4, -11.4, "7 C at 1.79–2.18 Å, with 0 μB, for 2 in the crystal", 0.26], [-5.1, 7.0, -0.2, "4 C at 1.86–1.87 Å", -0.01, "between the dislocations"]]}, "structures_in_r²SCAN": {"about": "Of the main states. Atoms are given in Å from the guest, with z along the line, and at the core y normal to {111}. The crystal's nearest neighbours are 1.54 Å apart. A Löwdin charge depends on its basis, and suits only a comparison of the two places.", "clean_core": {"period_ang": 5.03, "in_5.03_ang_of_line": {"rings_of_3_4_5_or_7_atoms": {"5": 5, "7": 6}, "atoms_without_their_four_usual_neighbours": {}}, "shortest_and_longest_bonds_ang": {"C–C": [1.45, 1.84]}, "least_and_greatest_bond_angle_deg": [93, 139]}, "at_the_core": {"ang_from_the_core's_middle": 1.7, "side": "away from the extra half-plane (stretched)", "clean_site's_Voronoi_volume_percent_over_the_crystal's": 22.0, "clean_site's_neighbours": {"C": 4}, "electron's_potential_energy_at_the_clean_site_over_the_far_atoms'_eV": -0.62, "nearest_atoms": "9 C at 1.96–2.34 Å", "ang_off_its_site": 0.87, "host_atoms_that_moved_over_0.3_bonds": 2, "Lowdin_charge_e": 1.02, "moment_added_to_the_cell_muB": 1.0, "guest's_Hirshfeld_moment_muB": 0.05, "charge_correction_eV": 0.2, "atoms": ["W 0.00 0.00 0.00", "C -1.71 0.54 -0.78", "C -0.83 0.00 -1.84", "C -0.37 -1.84 0.83", "C 1.70 0.59 0.99", "C -0.20 2.14 0.09", "C 1.62 0.55 -1.42", "C 0.38 -2.26 -0.41", "C -1.29 0.46 1.88", "C 2.33 -0.03 -0.26", "C -0.49 -1.65 -1.75", "C 2.02 -1.67 -0.32", "C -1.66 2.04 -0.67"]}, "in_the_perfect_crystal": {"nearest_atoms": "4 C at 1.86 Å", "ang_off_its_site": 0.01, "host_atoms_that_moved_over_0.3_bonds": 0, "Lowdin_charge_e": 0.85, "moment_added_to_the_cell_muB": 2.0, "guest's_Hirshfeld_moment_muB": 1.3, "relaxation_volume_from_the_cell's_pressure_ang3": 15.5, "atoms": ["W 0.00 0.00 0.00", "C 0.89 -0.63 1.51", "C 0.89 -0.63 -1.51", "C -1.76 -0.63 0.00", "C 0.01 1.86 0.00", "C 0.02 -0.02 -2.58", "C 0.02 -0.02 2.58", "C -2.25 -0.02 -1.28", "C -0.74 2.13 -1.28", "C -2.25 -0.02 1.28", "C -0.74 2.13 1.28", "C 1.49 2.13 0.00", "C -1.51 -2.11 0.00", "C 2.25 -0.02 1.31", "C 2.25 -0.02 -1.31", "C 0.77 -2.11 -1.31", "C 0.77 -2.11 1.31"]}}, "run_times": ["r²SCAN relaxation of the host alone in the dipole's cell, with a search for lower electronic states, in our DFT code (576 atoms): 324 s on 8 vCPUs (AMD EPYC).", "a search of a defect's sites and shapes, with the learned potential PET-MAD, 2 runs (576 atoms): 322 to 751 s each on 16 vCPUs (AMD EPYC, Intel Xeon).", "r²SCAN relaxation of the defect in the dipole's cell, with a search for lower electronic states, in our DFT code, 19 runs (576 atoms): 20 to 91 s each on one H100.", "relaxations with a learned potential, and not DFT, 12 runs (576 atoms): 6 to 33 s each on one shared H100.", "r²SCAN relaxation of the host after the guest has left, in the dipole's cell, with a search for lower electronic states, in our DFT code, 9 runs (576 atoms): 15 to 16 s each on one H100.", "HSE06 single point of the defect in the dipole's cell, with a search for lower electronic states, in our DFT code, 6 runs (576 atoms): 26 to 48 s each on one H100.", "HSE06 single point of the host alone in the dipole's cell, with a search for lower electronic states, in our DFT code (576 atoms): 25 s on one H200.", "r²SCAN relaxation of carriers that the clean core traps, in the dipole's cell, with a search for lower electronic states, in our DFT code, 2 runs (576 atoms): 323 to 1,879 s each on 8 vCPUs (AMD EPYC).", "dielectric-dependent r²SCAN hybrid single point of the defect in the dipole's cell, with a search for lower electronic states, in our DFT code (576 atoms): 32 s on one H100.", "dielectric-dependent r²SCAN hybrid single point of the host alone in the dipole's cell, with a search for lower electronic states, in our DFT code (576 atoms): 32 s on one H200.", "r²SCAN relaxation of the host alone in the perfect supercell, with a search for lower electronic states, in our DFT code (576 atoms): 261 s on 8 vCPUs (AMD EPYC).", "r²SCAN relaxation of the defect in the perfect supercell, with a search for lower electronic states, in our DFT code, 11 runs (576 atoms): 18 to 75 s each on one H100.", "HSE06 single point of the defect in the perfect supercell, with a search for lower electronic states, in our DFT code, 6 runs (576 atoms): 24 to 47 s each on one H100.", "HSE06 single point of the host alone in the perfect supercell, with a search for lower electronic states, in our DFT code (576 atoms): 25 s on one H200.", "dielectric-dependent r²SCAN hybrid single point of the defect in the perfect supercell, with a search for lower electronic states, in our DFT code (576 atoms): 45 s on one H100.", "dielectric-dependent r²SCAN hybrid single point of the host alone in the perfect supercell, with a search for lower electronic states, in our DFT code (576 atoms): 42 s on one H200."]}